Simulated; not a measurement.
{"formula": "Sc3Si5", "space_group": "Fdd2", "property": "plasma frequency and Fermi velocity", "method": {"name": "r²SCAN", "program": "The DFT code and BoltzTraP2 26.3.1", "known_error": "In our tests on 28 metals, its plasma frequencies missed the measured ones by 13% in the median and were mostly too high, most of all in the magnets Fe and FeSn, at 1.7 and 2.6 times the measured."}, "notes": ["BoltzTraP2 interpolated the bands from 168 irreducible k-points. The sums over the Fermi surface are at 300 K, without spin–orbit coupling. The plasma frequency is Drude's, unscreened. All electrons are taken to have one mean free path λ, which isn't calculated. Correlations that make electrons heavier are left out."], "structure": {"cell": {"a": 5.33, "b": 15.997, "c": 12.754}, "sites": [["Sc", "8a", 0, 0, 0], ["Sc", "16b", 0.0137, 0.1691, 0.5058], ["Si", "8a", 0, 0, 0.448], ["Si", "16b", 0.0001, 0.1644, 0.0871], ["Si", "16b", 0.055, 0.183, 0.9036]], "relaxed_in": "r²SCAN", "starting_structure": "a calculated one from the Alexandria database"}, "values": {"plasma_frequency_eV": 3.19, "rms_fermi_velocity_1e5_m_per_s": 4.39, "resistivity_times_mean_free_path_1e-16_ohm_m2": 23.1, "lowest_plasma_frequency_eV": 2.55, "highest_plasma_frequency_eV": 3.77, "resistivity_times_mean_free_path_along_best_axis_1e-16_ohm_m2": 18.1, "resistivity_times_mean_free_path_along_worst_axis_1e-16_ohm_m2": 30.6}, "ground_state": {"method": "r²SCAN", "program": "dft", "energy_above_hull_meV_per_atom": 31, "magnetic_order": "none"}, "notes_on_the_results": {"notes": ["The plasma frequency is 3.77 eV along b, 3.13 along a and 2.55 along c, with a root mean square of 3.19.", "The resistivity times λ is 18.1 × 10⁻¹⁶ Ω m² along b, 23.9 along a and 30.6 along c, with a harmonic mean of 23.1."]}, "run_times": {"this_property": ["r²SCAN single point with band energies, 3 runs (16 atoms, 192 k-points): from 15 s (bands at 70 k-points) to 34 s (bands at 320 k-points) on 16 vCPUs (AMD EPYC), summing to 73 s.", "BoltzTraP2, band interpolation and Boltzmann transport, 2 runs (16 atoms, 6 bands): 3 s (168 irreducible k-points) and 4 s (70 irreducible k-points) on 4 vCPUs (Intel Xeon).", "Together these used 20 vCPU-minutes."]}}